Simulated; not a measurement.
{"formula": "Rb2WCl6", "space_group": "C2/m", "property": "magnetic ground state among collinear orders", "method": {"name": "r²SCAN+U+rVV10 (U = 3 eV on W)", "program": "dft", "known_error": "On oxides and halides with a U in our tests, it told rightly whether a magnet has a net moment or is an antiferromagnet in 158 of 184, missed measured ordered moments by 0.3 μB on average, and gave an order to 10 of 11 that really have none. Its competing phases and elements may have used one too. Put on one zero, their energies agreed within 0.13 meV per atom in nine of ten, but about one magnetic run in fifty ended in another state."}, "notes": ["The moments are spins alone, and a site's is that within a sphere whose radius is about 0.4 of its atom's shortest bond. That holds only a third to three quarters of a 4d or 5d ion's spin.", "The values with spin–orbit coupling rest on a further run, with no atom moved and the spins started along c. All the others leave it out.", "The magnetic orders were compared without spin–orbit coupling, which is strong on W, and can change which is lowest.", "With a U, an order of the d orbitals can distort a crystal far more than it really does."], "caution": "Some of these results are doubtful; see the notes after them.", "structure": {"cell": {"a": 12.179, "b": 6.978, "c": 6.996, "beta": 124.64}, "sites": [["Rb", "4i", 0.2501, 0, 0.7505], ["W", "2a", 0, 0, 0], ["Cl", "4i", 0.2401, 0, 0.2405], ["Cl", "8j", 0.0001, 0.242, 0.2423]], "relaxed_in": "r²SCAN+U+rVV10 (U = 3 eV on W)", "starting_structure": "a measured one from the Crystallography Open Database"}, "values": {"magnetic_order": "antiferromagnetic", "kind_of_order_is_decided_in_this_method": true, "net_moment_μB_per_formula_unit": 0.0, "site_moments_μB": {"W": [1.26, -1.26]}, "with_spin_orbit": {"sizes_of_spin_moments_μB": {"W": 1.23}}, "without_it_on_the_same_k_points": {"sizes_of_spin_moments_μB": {"W": 1.26}}, "list_of_orders": [{"order": "the ground state's order (spins opposed in 2/3 of the W–W pairs at 7.01 Å and 2/3 at 7.04 Å)", "energy_meV_per_magnetic_atom": -1.7}, {"order": "spins opposed in 2/3 of the W–W pairs at 7.01 Å and 1/3 at 7.04 Å", "energy_meV_per_magnetic_atom": -1.6}, {"order": "parallel spins", "energy_meV_per_magnetic_atom": 0}, {"order": "spins opposed in none of the W–W pairs at 7.01 Å and all at 7.04 Å", "energy_meV_per_magnetic_atom": 0.1}]}, "ground_state": {"method": "r²SCAN+U+rVV10", "program": "dft", "energy_above_hull_meV_per_atom": 0}, "notes_on_the_results": {"notes": ["By their coarse meshes of k-points, the list's energies can be several meV off.", "The crystal's structure is within 0.1 Å of space group Fm-3m.", "The crystal's relaxation began in space group Fm-3m with 9 atoms in the primitive cell, and didn't keep that symmetry.", "Spins are parallel out to 7.00 Å, and opposed in all of the W–W pairs at 7.02 Å and in all at 7.05 Å. The spins form alternating (100) layers, 5.0 Å apart. The spins lie 7.0 Å or more apart and hardly couple, so they would be paramagnetic at all but the lowest temperatures.", "This is the lowest state found from five collinear starts. The list's distances and energies, per W, are from rougher runs with fewer k-points, on the structure relaxed from parallel spins. With the two compared states relaxed and with the full k-points, this state lies 2.0 meV per W below parallel spins. The list leaves out the state without moments, which lies at +1795.", "The electrons with a U may settle in several states, and this is the lowest that a search found in this cell. The orbitals with a U have less symmetry than the starting structure, and the atoms were free to follow. A run that starts from free atoms' orbitals, with high parallel spins, ends instead in a metal. Before DFT's relaxation, which may have begun from a structure that a learned potential had relaxed, that lies 48 meV per atom above the lowest state that a search of the orbitals finds.", "The gap in r²SCAN+U+rVV10 may be too narrow, but a U on Mo or W can also open a gap in a crystal that is really a metal."]}}